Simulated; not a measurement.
{"formula": "Cu2InGaTe4", "space_group": "I-42m", "property": "spin–orbit splittings at the band edges", "method": {"name": "r²SCAN with spin–orbit coupling", "program": "dft", "known_error": "In our tests on 11 semiconductors with no atom heavier than tellurium, r²SCAN's split-off energies were typically 5% under the measured ones (in Carrier and Wei, arXiv:cond-mat/0403409), while its gaps are usually too narrow, and its spin splittings have had only one test against measurement (Sakano et al., arXiv:1205.3005)."}, "notes": ["The bands, and so the gap, were made self-consistent with spin–orbit coupling, with no atom moved.", "Coordinates of k are in the reciprocal axes of the conventional cell.", "The remaining notes are on the crystal's structure and ground state.", "The ground state's two gaps alone don't show whether spin–orbit coupling has inverted the bands.", "r²SCAN+rVV10 puts Cu's and Ag's filled d levels too high, so such a compound's gap is typically 0.6 to 1.1 eV too narrow, and can close.", "With spin–orbit coupling a gap in r²SCAN+rVV10 is usually too narrow, unless the bands are inverted, so it needn't be nearer the real one than the gap without."], "caution": "Some of these results are doubtful; see the notes after them.", "values": {"r²SCAN_gap_without_the_coupling_eV": 0.31, "r²SCAN_gap_with_the_coupling_eV": 0.13, "valence_top_at": "Γ", "conduction_bottom_at": "near k = (0.51, 0.49, 0)", "valence_split_off_energy_eV": 0.52, "valence_spin_splitting_meV": 0, "valence_spin_splitting_coefficient_α_eV_Å": 0.15, "conduction_spin_splitting_meV": 32, "conduction_spin_splitting_coefficient_α_eV_Å": 0.84}, "measured": ["Measured on InGa(CuTe2)2 (alloy, I-42d): band gap 1.27 eV (film, optical absorption)."], "structure": {"cell": {"a": 6.108, "c": 12.147}, "sites": [["Cu", "4d", 0, 0.5, 0.25], ["In", "2a", 0, 0, 0], ["Ga", "2b", 0, 0, 0.5], ["Te", "8i", 0.2376, 0.2376, 0.3631]], "relaxed_in": "r²SCAN+rVV10", "starting_structure": "a calculated one from the Alexandria database"}, "ground_state": {"method": "r²SCAN+rVV10", "program": "dft", "energy_above_hull_meV_per_atom": 4, "magnetic_order": "none"}, "notes_on_the_results": {"notes": ["In so narrow a gap the coupling may have inverted the bands, which this calculation doesn't check.", "r²SCAN's gap with the coupling, 0.13 eV, is well under HSE06's with spin–orbit coupling, 0.59, which can make the spin splittings many times too large.", "Without the coupling, the valence edge at Γ has three levels within 34 meV. With it, the second pair of levels there lies 20 meV lower than the first, and the third 530 meV lower. That fits one threefold level which the crystal field has split, with a split-off energy of 519 meV, though the levels' orbitals weren't examined.", "Without the coupling, the conduction edge isn't a threefold level that lies clear of the other bands, so it gets no split-off energy.", "Spins at the valence edge: the band's two branches lie within 1 meV of each other. Near Γ they part by 2αk, with a linear coefficient α of 0.15 eV Å across [0 0 1] and next to nothing along it. The two branches carry next to no spin. What they have is about 3% of a full spin, and its share on one axis, 50%, doesn't count.", "Spins at the conduction edge: the band's two branches lie 32 meV apart. The edge lies 0.019 Å⁻¹ from the zone-boundary point k = (0.5, 0.5, 0), where time reversal makes them meet, and 8.5 meV lower than the band there. Near that point they part by 2αk, with a linear coefficient α of 0.84 eV Å along [1 −1 0], 0.57 along [1 1 0], and next to nothing at right angles to both. The spins circle round the point at right angles to k, in Rashba's pattern. Their component along any one axis makes up at most 69% of their squared length, with each direction of k weighted by its splitting squared. The points that are equivalent to it, or nearly, have other axes, and over them all the share is 50%."]}, "run_times": {"this_property": ["r²SCAN single point, 2 runs (8 atoms): 14 s (75 k-points) and 25 s (200 k-points) on 4 vCPUs (Intel Xeon).", "r²SCAN single point with band energies, 3 runs (8 atoms, 5×5×5 k-mesh): from 11 s (bands at 3 k-points) to 47 s (bands at 70 k-points) on 4 vCPUs, summing to 78 s.", "r²SCAN+SOC single point with band energies (8 atoms, 75 k-points, with a search for the band edges): 1.8 min on 16 vCPUs (AMD EPYC).", "Together these used 37 vCPU-minutes."]}}